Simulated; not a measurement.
{"material": "amorphous Zr₇₁Ni₂₉", "family": "amorphous metals", "design": {"base": "Zr", "second": "Ni", "second_percent": 29, "third": null, "third_percent": 0, "fourth": null, "fourth_percent": 0}, "nominal_atomic_percent": {"Ni": 29.0, "Zr": 71.0}, "method": "One cell of this glass, which learned potentials quenched from the melt and DFT then relaxed. One cell's values scatter about the glass's. So fast a quench leaves more disorder than a real glass has, and the composition may really crystallise or unmix. VASP then calculated the cells in r²SCAN at one k-point, without spin. A cell counts as relaxed if no force is over 0.15 eV/Å. For the moduli, our DFT code relaxed the atoms of this cell further, to a tolerance of 0.01 eV/Å, in r²SCAN at one k-point, at VASP's volume and with spin treated as in VASP. No atom moved by more than 0.04 Å. Our DFT code then relaxed the atoms again under each of six strains, at ±1%. A cell gives no moduli if an atom then moves by over 0.15 Å. One k-point is coarse for a metal, so a finer mesh could move the moduli either way. The moduli are Voigt's averages, an upper bound. Neighbours are counted within the mean of their solid-angle shells, and their means are over the atoms. The mean bond length averages each kind of bond's median. The formation energy is from the elements' crystals and molecules, whose runs had their own cutoff and k-meshes, with no correction.", "check_against_measurements": {"summary": "Against measurements on amorphous metals, this method's mean error, and its root-mean-square error in a change, were: density 3% high and 9% (31 cases); Young's modulus 9% low and 17% (58 cases, and 2 with no value). Over amorphous materials of all sorts, they were 1% high and 2% for 50 bond lengths, and 1% high and 13% for 53 coordination numbers. No formation energy or thermal conductivity was compared. Magnetisations were compared almost only for alloys rich in Fe, Co and Ni. The spins start parallel, so a dilute alloy can keep a moment here and really be no ferromagnet, as Co₄₅Y₅₅ did, with 0.12 T. Moduli for which DFT relaxed the atoms under strain, as here, weren't compared with measurements. In those that were, a learned potential proposed how the atoms shift, which relaxes them less fully, and so gives stiffer values. So this record's method is probably further below measured moduli, on average, than that comparison shows.", "properties": {"density": {"bar": "missed, with an error in a change of 9%, against a bar of 5.5% and 80% for predicting no change", "least_change_taken_as_resolved": "10%"}, "Young's modulus": {"bar": "unchecked", "least_change_taken_as_resolved": "22%"}}}, "atoms_in_the_cell": {"Ni": 29, "Zr": 71}, "density_g_per_cm3": 7.008, "youngs_modulus_gpa": 62.383, "mean_coordination": 12.46, "mean_bond_length_angstrom": 3.023, "formation_energy_ev_per_atom": -0.163, "bulk_modulus_gpa": 109.591, "shear_modulus_gpa": 22.198, "failures": [], "structure_from_the_learned_potential": {"cubic_cell_side_angstrom": 12.476, "positions_angstrom": {"Ni": [[6.771, 8.557, 7.819], [5.77, 11.246, 10.942], [4.335, 5.373, 6.129], [5.775, 9.987, 5.974], [4.362, 3.521, 12.209], [8.727, 4.973, 8.791], [9.479, 7.046, 10.476], [6.787, 7.51, 2.64], [4.799, 8.347, 1.364], [7.412, 11.322, 4.289], [2.476, 6.97, 5.351], [3.04, 6.724, 2.661], [3.919, 1.767, 4.609], [1.306, 10.752, 1.356], [8.997, 1.2, 6.975], [5.016, 4.801, 8.459], [7.117, 0.391, 12.449], [1.327, 4.989, 10.349], [3.301, 12.121, 10.142], [10.849, 4.868, 3.711], [12.462, 8.905, 0.098], [6.352, 5.017, 11.957], [2.996, 9.784, 8.742], [11.461, 4.587, 1.124], [0.511, 8.24, 4.709], [11.311, 1.758, 1.111], [4.986, 1.237, 8.735], [8.945, 11.412, 11.64], [7.585, 5.232, 1.631]], "Zr": [[2.324, 5.326, 7.846], [0.472, 0.646, 9.968], [2.469, 7.811, 0.386], [3.203, 9.839, 6.03], [7.044, 2.686, 7.325], [8.596, 9.223, 2.758], [9.898, 2.572, 9.019], [8.142, 1.572, 4.566], [0.461, 6.412, 2.737], [2.385, 9.109, 3.134], [4.972, 7.223, 4.499], [2.864, 4.602, 4.167], [2.902, 2.764, 10.008], [11.634, 9.449, 2.546], [7.409, 0.432, 9.586], [6.877, 10.313, 0.538], [4.962, 5.534, 1.645], [6.898, 6.585, 9.679], [1.769, 0.946, 0.234], [9.878, 6.609, 1.817], [7.125, 7.346, 0.082], [8.087, 11.236, 7.026], [10.785, 9.739, 6.855], [0.542, 3.135, 2.581], [3.692, 2.438, 2.109], [2.068, 4.621, 0.454], [4.8, 1.049, 11.674], [11.589, 5.508, 8.907], [4.711, 8.887, 10.854], [0.555, 2.907, 8.033], [5.212, 10.908, 8.445], [3.883, 10.909, 0.771], [5.426, 9.933, 3.373], [5.836, 3.525, 4.216], [0.697, 7.857, 7.199], [1.836, 7.629, 9.904], [10.648, 7.309, 4.866], [11.483, 11.704, 12.358], [12.115, 3.188, 11.411], [9.376, 7.356, 7.852], [5.542, 0.232, 5.806], [9.119, 4.745, 11.645], [4.358, 7.615, 7.825], [0.676, 10.695, 8.217], [8.032, 5.662, 4.067], [9.976, 11.444, 4.585], [9.462, 3.302, 2.206], [9.34, 1.608, 11.823], [7.903, 9.62, 9.857], [7.794, 8.547, 5.442], [12.415, 0.062, 2.73], [1.645, 10.466, 11.229], [9.791, 8.97, 12.358], [0.573, 10.859, 5.099], [3.005, 12.081, 3.531], [6.786, 5.725, 6.77], [10.972, 2.117, 4.504], [11.452, 0.428, 6.929], [3.908, 2.918, 6.942], [10.208, 11.799, 9.383], [4.101, 5.736, 10.722], [11.425, 8.855, 9.878], [9.693, 4.278, 6.411], [5.936, 0.385, 2.554], [6.456, 3.354, 10.163], [0.12, 4.881, 5.621], [1.409, 1.734, 5.154], [2.688, 0.236, 7.602], [9.09, 12.381, 1.903], [11.993, 6.423, 11.906], [6.781, 2.85, 0.992]]}}, "structure_relaxed_by_dft": {"cubic_cell_side_angstrom": 12.468, "positions_angstrom": {"Ni": [[6.791, 8.489, 7.619], [5.29, 11.329, 10.663], [4.4, 5.306, 6.168], [5.745, 9.93, 5.836], [4.418, 3.495, 12.287], [8.636, 5.047, 8.82], [9.527, 7.085, 10.357], [7.09, 7.052, 3.144], [4.846, 8.26, 1.357], [7.295, 11.253, 4.183], [2.489, 6.95, 5.499], [3.107, 6.805, 2.78], [4.105, 1.8, 4.747], [1.21, 10.799, 1.514], [8.924, 1.181, 6.772], [5.052, 4.883, 8.485], [7.171, 0.512, 12.131], [1.371, 5.09, 10.47], [3.023, 12.377, 10.136], [10.963, 4.802, 3.699], [0.002, 8.968, 0.106], [6.442, 4.97, 12.002], [2.945, 9.782, 8.869], [11.601, 4.74, 1.198], [0.517, 8.21, 4.836], [11.618, 1.473, 0.722], [4.885, 1.059, 8.794], [8.984, 11.297, 11.546], [7.676, 5.126, 1.683]], "Zr": [[2.3, 5.267, 7.909], [0.266, 0.735, 10.158], [2.47, 7.813, 0.48], [3.129, 9.739, 6.059], [7.041, 2.827, 7.002], [8.31, 9.311, 2.418], [9.802, 2.53, 8.927], [8.007, 1.594, 4.305], [0.494, 6.425, 2.848], [2.315, 9.151, 3.189], [4.942, 7.22, 4.579], [2.843, 4.634, 4.18], [2.828, 2.798, 10.058], [11.515, 9.389, 2.556], [7.28, 0.454, 9.376], [6.696, 10.497, 0.157], [4.984, 5.508, 1.686], [6.945, 6.677, 9.781], [1.749, 1.05, 0.283], [9.872, 6.61, 1.875], [7.041, 7.337, 0.333], [8.105, 11.245, 6.94], [10.775, 9.781, 6.835], [0.617, 3.114, 2.615], [3.703, 2.399, 2.21], [2.104, 4.612, 0.522], [4.789, 1.077, 11.701], [11.61, 5.495, 9.03], [4.689, 8.795, 10.929], [0.484, 2.795, 7.982], [5.146, 10.732, 8.277], [3.762, 11.0, 0.872], [5.342, 9.862, 3.231], [5.769, 3.761, 4.219], [0.674, 7.858, 7.32], [1.924, 7.593, 9.967], [10.609, 7.364, 4.843], [11.464, 11.506, 12.467], [12.039, 3.366, 11.434], [9.433, 7.429, 7.827], [5.592, 0.16, 5.846], [9.093, 4.834, 11.638], [4.39, 7.539, 7.882], [0.673, 10.778, 8.269], [8.466, 4.994, 4.108], [9.868, 11.396, 4.456], [9.876, 2.996, 1.859], [9.413, 1.574, 11.589], [7.863, 9.696, 9.664], [7.85, 8.605, 5.265], [12.362, 0.162, 2.881], [1.736, 10.494, 11.266], [9.631, 8.82, 12.25], [0.518, 10.821, 5.094], [3.05, 12.066, 3.695], [6.839, 5.819, 6.759], [10.961, 2.359, 4.73], [11.409, 0.362, 6.783], [3.986, 2.912, 7.129], [10.149, 11.827, 9.325], [4.212, 5.717, 10.811], [11.459, 8.995, 9.974], [9.763, 4.381, 6.689], [5.879, 0.26, 2.399], [6.411, 3.372, 10.01], [0.124, 5.003, 5.756], [1.527, 1.862, 5.187], [2.644, 0.199, 7.555], [8.947, 12.374, 1.747], [11.986, 6.504, 11.948], [6.928, 2.792, 0.984]]}}, "run_times": ["tight r²SCAN relaxation in our DFT code, 6 runs (100 atoms): 61 to 378 s each on 16 vCPUs (AMD EPYC, Intel Xeon).", "r²SCAN relaxations in our DFT code at a strain of each sign, 26 runs (100 atoms): 85 to 195 s each on 16 vCPUs (AMD EPYC, Intel Xeon)."]}